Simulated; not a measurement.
{"formula": "Mg3O(OH)4", "space_group": "P-3m1", "property": "Bader charges", "method": {"name": "r²SCAN+rVV10, with Bader's analysis of the density", "program": "our DFT code", "known_error": "In our tests on over 100 crystals, our DFT code's and VASP's mean charges of an element differed by 0.01 e in the median, and by about 0.3 e at most, in perchlorates, where our DFT code's match a calculation with all the electrons."}, "notes": ["Sites are numbered by element in the order of the structure's list, and are given only where an element's atoms differ by 0.05 e or more.", "A Bader charge is not an oxidation state: in a salt it's usually smaller, and in an alloy it also counts how the atoms share the space.", "Our own script averages the atoms' charges, and gives any maximum of the density on a bond between two like atoms of a non-metal or metalloid to those atoms.", "The remaining notes are on the crystal's structure and ground state.", "The gap in r²SCAN+rVV10 is typically 20 to 30% too narrow, by our tests."], "values": {"mean_charges_e": {"Mg": 1.76, "O": -1.5, "H": 0.56}, "charges_of_unlike_sites_e": {"O1": -1.72, "O2": -1.44, "O3": -1.45}, "mean_basin_volumes_Å3": {"Mg": 4.6, "O": 15.1, "H": 2.1}}, "structure": {"cell": {"a": 3.078, "c": 11.932}, "sites": [["Mg", "1a", 0, 0, 0], ["Mg", "2d", "1/3", "2/3", 0.3988], ["O", "1b", 0, 0, 0.5], ["O", "2d", "1/3", "2/3", 0.0878], ["O", "2d", "1/3", "2/3", 0.6889], ["H", "2d", "1/3", "2/3", 0.1681], ["H", "2d", "1/3", "2/3", 0.7693]], "relaxed_in": "r²SCAN+rVV10", "starting_structure": "a calculated one from the Materials Project"}, "ground_state": {"method": "r²SCAN+rVV10", "program": "our DFT code", "energy_above_hull_meV_per_atom": 17, "magnetic_order": "none"}, "run_times": {"this_property": ["Our DFT code, r²SCAN+rVV10 single point with Bader charges (12 atoms, 576 k-points): 16 s on 4 vCPUs (Intel Xeon)."]}}